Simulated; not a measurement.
{"formula": "HfRuIrAl", "space_group": "F-43m", "property": "elastic stiffness", "method": {"name": "r²SCAN, from the stresses under strains of about 1% with the atoms relaxed, at 0 K", "program": "dft", "known_error": "In our tests of r²SCAN on semiconductors and insulators without moments, the bulk modulus was typically 6% from the measured one (167 crystals), and the shear modulus 4%, mostly too high (57)."}, "notes": ["The constants are the independent ones, in Voigt's notation.", "The first three moduli are a polycrystal's, as Hill's means of Reuss's and Voigt's bounds, and they give the sound speeds and the Debye temperature. The hydrostatic bulk modulus is a single crystal's, in the limit of zero pressure. The minimum conductivity is Cahill's estimate of what vibrations alone would carry in the same solid fully disordered, at high temperature, and isn't the crystal's.", "An elastically stable crystal can still have unstable vibrations.", "The values leave out spin–orbit coupling.", "The remaining notes are on the crystal's structure and ground state.", "The ground state's two gaps alone don't show whether spin–orbit coupling has inverted the bands.", "In an intermetallic compound, boride, carbide or silicide of a transition metal, the gap in r²SCAN can be too wide as well as too narrow."], "structure": {"cell": {"a": 6.249}, "sites": [["Hf", "4a", 0, 0, 0], ["Ru", "4c", 0.25, 0.25, 0.25], ["Ir", "4d", 0.75, 0.75, 0.75], ["Al", "4b", 0.5, 0.5, 0.5]], "relaxed_in": "r²SCAN", "starting_structure": "a calculated one from the Alexandria database"}, "values": {"bulk_modulus_GPa": 231, "shear_modulus_GPa": 131, "young_modulus_GPa": 331, "poisson_ratio": 0.26, "elastically_stable": true, "elastic_constants_GPa": {"C11": 413, "C12": 139, "C44": 127}, "density_g_per_cm3": 13.6, "hydrostatic_bulk_modulus_GPa": 231, "bulk_modulus_bounds_GPa": [231, 231], "shear_modulus_bounds_GPa": [131, 131], "universal_anisotropy_index": 0.0, "bulk_over_shear_modulus": 1.76, "young_moduli_along_x_y_z_GPa": [343, 343, 343], "linear_compressibilities_along_x_y_z_per_TPa": [1.45, 1.45, 1.45], "longitudinal_sound_speed_km_per_s": 5.46, "transverse_sound_speed_km_per_s": 3.11, "mean_sound_speed_km_per_s": 3.45, "debye_temperature_K": 415, "minimum_lattice_thermal_conductivity_W_per_m_K": 1.1}, "ground_state": {"method": "r²SCAN", "program": "dft", "energy_above_hull_meV_per_atom": 0, "magnetic_order": "none"}, "run_times": {"this_property": ["r²SCAN relaxation in a fixed cell for the elastic constants, 2 runs (4 atoms, 17×17×17 k-mesh, 5 steps): 89 s each on 16 vCPUs (AMD EPYC)."]}}